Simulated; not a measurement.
{"formula": "ZnBeTe2", "space_group": "Pmn2_1", "property": "point defect", "of": {"defect": "Zn on Te's site", "site": ["Te", "2a", 0, 0.8625, 0.229]}, "method": {"name": "r²SCAN+rVV10 supercell at one k-point, searched from several starting structures in PBEsol, corrected for its size, and set against HSE06's band edges", "program": "VASP 6.6.1, with our DFT code for the band edges and the permittivity, and pydefect 0.10.1 for the correction"}, "notes": ["Charges from +2 to −4 were calculated, in a supercell of 48 atoms whose images lie 10.2 Å apart. There, at one mean-value k-point, away from Γ, VASP relaxed 23 defect structures with PBEsol, and then, with r²SCAN+rVV10, the best at each charge that the defect held. A relaxation stops, often at its first step in the second functional, once it is predicted to gain under 4 meV more in the first or 8 meV in the second, and that gain is counted. One that runs out of steps may have up to 50 meV left. The size correction (after Kumagai and Oba) uses a static permittivity of 9.2 to 9.4 by axis. Of two sites it is on the one that is lowest at a charge of −4, by 1.19 eV in PBEsol. Its other charges were started only there, and on another site its levels may differ.", "The remaining notes are on the crystal's structure and ground state.", "The gap in r²SCAN+rVV10 is typically 20 to 30% too narrow, by our tests.", "With spin–orbit coupling a gap in r²SCAN+rVV10 is usually too narrow, so it needn't be nearer the real one than the gap without."], "caution": "Some of these results are doubtful; see the notes after them.", "structure": {"cell": {"a": 4.134, "b": 8.298, "c": 5.859}, "sites": [["Zn", "2a", 0, 0.1342, 0], ["Be", "2a", 0, 0.6169, 0.0014], ["Te", "2a", 0, 0.3887, 0.2672], ["Te", "2a", 0, 0.8625, 0.229]], "relaxed_in": "r²SCAN+rVV10", "starting_structure": "a calculated one from the Alexandria database"}, "values": {"host_band_gap_eV": 2.63, "stable_charges": [2, 1, 0, -1, -2], "transition_levels": [{"charges": "+2/+1", "above_valence_band_eV": 0.34, "below_conduction_band_eV": 2.28}, {"charges": "+1/0", "above_valence_band_eV": 0.8, "below_conduction_band_eV": 1.83}, {"charges": "0/-1", "above_valence_band_eV": 1.34, "below_conduction_band_eV": 1.28}, {"charges": "-1/-2", "above_valence_band_eV": 1.77, "below_conduction_band_eV": 0.85}], "formation_energy_with_fermi_level_at_valence_band_top_eV": {"+2": 2.04, "+1": 2.38, "0": 3.18, "-1": 4.52, "-2": 6.3, "-3": 9.09}, "formation_energy_with_fermi_level_in_mid_gap_eV": 3.18, "growth_for_these_energies": {"favours_the_defect": "most", "chemical_potentials_from_elements_at_0_K_eV": {"Zn": -0.15, "Te": -0.92}, "in_equilibrium_with": ["the phases into which the crystal would decompose, in its place", "elemental Be", "solid BeTe from the Materials Project", "solid ZnTe from the Materials Project"]}, "opposite_growth": {"chemical_potentials_from_elements_at_0_K_eV": {"Zn": -1.07, "Te": 0.0}, "in_equilibrium_with": ["the phases into which the crystal would decompose, in its place", "elemental Te", "solid ZnTe from the Materials Project"], "adds_to_formation_energy_eV": 1.84}, "unpaired_electrons": {"+2": 0, "+1": 1, "0": 0, "-1": 1, "-2": 0}, "capture_of_a_carrier": {"charge_before": -1, "captures": "hole", "zero_phonon_line_eV": 1.34, "relaxation_energy_eV": 0.29, "mean_phonon_energy_meV": 28, "huang_rhys_factor": null, "classical_barrier_to_nonradiative_capture_eV": 0.93, "emission_peak_if_radiative_eV": 1.05, "emission_width_at_300_K_eV": 0.3}}, "ground_state": {"method": "r²SCAN+rVV10", "program": "our DFT code", "energy_above_hull_meV_per_atom": 13, "magnetic_order": "none"}, "notes_on_the_results": {"notes": ["Aligned by the mean electrostatic potential, HSE06's valence-band top lies 0.27 eV below r²SCAN+rVV10's, and its conduction-band bottom 0.17 eV above r²SCAN+rVV10's, whose gap is 2.19 eV with the supercell's settings. These values leave out spin–orbit coupling, which narrows the ground state's gap by 0.25 eV. Unless it is said below, a deep level stays put while those edges move, so its depth changes by that edge's shift.", "At a charge of −2, it has 1 Be at 2.14 Å and 3 Zn at 2.39 to 2.52 Å, where Te had 1 Be at 2.44 Å and 3 Zn at 2.61 Å, and lies 0.6 Å off the site, and one Zn atom has moved 1.3 Å towards the defect's site. At a charge of −1, with one unpaired electron and 66% of the atoms' spin on two Zn and one Be, it has 1 Be at 2.22 Å and 3 Zn at 2.43 to 2.62 Å, where Te had 1 Be at 2.44 Å and 3 Zn at 2.61 Å, and lies 0.4 Å off the site, and one Zn atom has moved 1.3 Å off its site. At a charge of 0, it has 1 Be at 2.26 Å and 3 Zn at 2.52 to 2.66 Å, where Te had 1 Be at 2.44 Å and 3 Zn at 2.61 Å, and lies 0.4 Å off the site, and one Zn atom has moved 1.0 Å off its site. At a charge of +1, with one unpaired electron and 70% of the atoms' spin on one Be and two Zn, it has 1 Be at 2.34 Å and 2 Zn at 2.50 to 3.03 Å, where Te had 1 Be at 2.44 Å and 3 Zn at 2.61 Å (of which 1 Zn is now 3.12 Å away), and lies 0.3 Å off the site. At a charge of +2, it has 1 Be at 2.53 Å and 2 Zn at 2.72 to 2.79 Å, where Te had 1 Be at 2.44 Å and 3 Zn at 2.61 Å (of which 1 Zn is now 3.84 Å away), and lies 0.7 Å off the site.", "At a charge of −4 it or the atoms near it can rearrange, but the best such structure that was found misses being stable by 0.70 eV where it comes nearest: it has 1 Be at 2.11 Å and 3 Zn at 2.30 to 2.38 Å, where Te had 1 Be at 2.44 Å and 3 Zn at 2.61 Å, and lies 0.7 Å off the site, and one Zn atom has moved 1.0 Å towards the defect's site.", "These energies put the crystal 13 meV per atom above its competing phases of other formulas, which is within the functional's error, so it is taken as level with them, which narrows the chemical potentials' range or fixes them.", "At a charge of −1 the defect can capture a hole from the valence-band top, which frees 1.34 eV. The atoms then move, by 5.4 amu^½ Å in mass-weighted distance, and give 0.29 eV to phonons, so the emission peaks at 1.05 eV. Of that relaxation, 0.05 eV is the correction for the cell's size, mostly for the ions' polarisation beyond it. The motion and its forces are only those within the cell. By the forces that set off that motion, the phonons' mean energy is 28 meV, and so the Huang–Rhys factor is 10. That makes the band 0.22 eV wide at half its height in the cold, and 0.30 eV at 300 K. The two states' parabolas cross 0.93 eV up, which is the classical barrier to capture without light. Any error in HSE06's gap passes into these energies. Stiff modes rule the phonons' mean energy, and far softer ones the atoms' motion, so that Huang–Rhys factor can't be trusted. In our tests in GaN, this method's emission peaks were 0.15 to 0.9 eV too low.", "These further numbers aren't settled. At a charge of −1 the search for a trapped hole found one that is bound by 1.51 eV, but only 17% of it lies on its leading atom. The distortion that traps the hole costs 0.30 eV, so that its light would peak at 0.81 eV.", "These numbers aren't settled, and are only for information. With the Fermi level at the valence-band top, the formation energy came out at 12.25 eV at a charge of −4.", "The size correction reaches 2.1 eV, so the energy at a charge of −3 is less sure. Only the nearest neighbours are listed, so longer bonds may be left out. HSE06 often makes so wide a gap too narrow, by a few tenths of an eV or, in the widest, by over 2 eV, so levels may lie further from one edge or both than is given, and one just inside the true gap may be missed. The edges' error also passes into the formation energies of charged states, and of those with a shallow or localised carrier."], "on_the_method": {"known_error": "This sort of defect wasn't checked systematically, but donors' levels deeper than 0.1 eV were 0.4 eV from measured ones on average, and anion vacancies' 0.6 eV; formation energies were 0.5 eV off for Schottky and Frenkel pairs, nearly all in halides, and a like calculation of neutral oxygen vacancies was 0.8 eV off."}}, "run_times": {"this_property": ["Our DFT code, r²SCAN single point, 2 runs (8 atoms): 7 s (48 k-points) and 15 s (210 k-points) on 4 vCPUs (AMD EPYC).", "Our DFT code, r²SCAN single point with band energies, 2 runs (8 atoms, 48 k-points): 13 s (bands at 18 k-points) and 26 s (bands at 87 k-points) on 4 vCPUs (AMD EPYC).", "Our DFT code, HSE06 single point with band energies (8 atoms, 64 k-points, bands at 1 k-point): 46 s on 16 vCPUs (Intel Xeon).", "Our DFT code, r²SCAN single point with band energies (8 atoms, 108 k-points, bands at 4 k-points): 11 s on 4 vCPUs (Intel Xeon).", "Our DFT code, r²SCAN DFPT Γ-point phonons, permittivity and Born charges with their ground state (8 atoms, 80 k-points, 350-point k-mesh for the density and further k-points of its own for the field's response): 74 s on 16 vCPUs (Intel Xeon).", "pydefect, finite-size charge corrections, 33 runs: 1 to 4 s each on 4 vCPUs (AMD EPYC), summing to 83 s.", "Its runs, timed or not, include those on the perfect crystal, and any on an element, but not those behind its hull of competing phases."]}}